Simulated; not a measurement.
{"film": "Ni", "face": "Ni(111)", "precursor": "Ni(CH2CHCH2)2", "co_reactants": ["HI", "H2"], "about": "A calculated cycle of thermal atomic layer deposition (ALD), in growth on one face of the film itself, so it says nothing of nucleation on another material. Its values are calculated, and use a measurement only where they say so. The precursor and the process may never have been tried, and volatility wasn't calculated. * marks an adsorbed species, (g) a gas and (s) a solid. Formulas show which atoms are joined, and no multiple bonds.", "caveat": "In rev-vdW-DF2's tests of this slab with Cl, CO and an adatom, a finer k-mesh than the energies' moved an energy of adsorption by up to 0.01 eV (0.8%), a wider cell (where the site was the same) by 0.007 eV (0.4%), and more held layers by 0.01 eV (0.6%), where the percentages are of those energies' mean size. r²SCAN+rVV10 makes the clean slab a stronger magnet than rev-vdW-DF2 does (0.81 μB an atom against 0.65), and can stand apart on it: counted from CH₄ and H₂, it puts a C atom 0.48 eV higher, against at most 0.13 on the pure metals without spin.", "series": ["Thermal ALD on Ni(111) with HI and then H2, in which the metal's precursor changes", "Thermal ALD on Ni(111) from Ni(CH2CHCH2)2, in which the co-reactant changes", "Thermal ALD from Ni(CH2CHCH2)2 and HI and then H2, in which the film or its face changes"], "conditions": "Ni(CH2CHCH2)2 at 10 Pa for 2 s, then HI at 100 Pa for 10 s, then H2 at 100 Pa for 10 s, each followed by 5 s in vacuum.", "method": {"slab": "The slab was cut from the crystal at rev-vdW-DF2's lattice (a = 3.497 Å), and is 6.1 Å thick, with its lowest 50% of atoms held. It's a magnet in rev-vdW-DF2, with up to 0.7 μB on an atom, and the learned potentials that proposed its structures take no spin.", "dft": "Plane-wave PAW DFT in our DFT code. Each adsorbed fragment and each step was calculated alone on a slab about 11 to 14 Å wide. Learned potentials proposed poses and paths, and rev-vdW-DF2 gave the structures and the adsorbates' harmonic vibrations. r²SCAN+rVV10, optB88-vdW and RPBE are single points on those. optB88-vdW is close kin to rev-vdW-DF2, so their agreement shows little. RPBE has no dispersion, and can leave a molecule unbound on those structures, which acts as a false barrier to its landing, so its kinetics means little for bulky precursors.", "network": "The steps were listed by rule: the loss of each ligand, the scissions of small fragments, chosen transfers of H and of ligands, and the ways to volatile products. A step outside that list may be faster. A metal complex or silane that any of our cycles doses is taken only in the pose in which it lands, even where a step makes it on the face. Some have a form that is lower by 0.2 to about 2 eV, so such a step can be far too slow. A larger ligand breaks down only by the one or two routes that a rough search with the learned potential PET-MAD found easiest, and takes H in one order. That choice matters: for one Ru precursor, adding other cycles' carbon fragments cut the growth 7 to 600 times, and the precursor's own deposition thousands of times.", "rates": "Harmonic transition-state theory, on the adsorbates' own modes less a saddle's lowest, with those under 50 cm⁻¹ raised to that, and ideal gases with their full entropy. There's no tunnelling, and equivalent paths count once. Diffusion and a molecule's landing in its adsorbed state are assumed to have no barrier. An atom joins or leaves a solid, with no barrier, as a bare adatom. On a flat face a lone one usually lies well above the solid, so the last ligand may leave more easily at a real step or island. A metal atom can also do so with one of the face's O, as at a kink, and in a further run with one halogen. Either can give etching, which may or may not be real. Where DFT's layers of a compound film's own elements, or of Al or Zn, gather into islands, atoms also pass straight between those and the solids, which can speed etching as well as growth, though a step's values are a lone adatom's. Other atoms first have to leave theirs.", "simulation": "Our own mean-field rate equations, with 15 sites a nm² and nothing fitted to measurements, ran from the clean face for up to 100 cycles. Residues can go on building up for thousands, so even a growth that isn't marked as still changing may later fall, or stop. By-products never return, one with a metal, Si or B but no C or H leaves no faster than its vapour pressure in that functional allows (where it isn't also a reactant, and the calculated solids and 100 Pa of O2 can make it up; RPBE's is often many powers of ten above the others', and can give false etching), and the face keeps its structure. In a cycle, residues stay on top and block the face, and a solid that their chemical potentials favour is only noted. The precursor was also run by itself, on the steps that all its cycles on this face share, and once more with its metal's carbides, nitrides, oxides and phosphides free to grow and one atomic layer of the film within reach. Any carbon of its own can also become graphite, with no barrier, in a third such run, and in no other. In those three its own O, and its N except on a nitride, are crowded as its other fragments are. No other solid has a surface of its own, so the model can miss the growth of an oxide that ends a real window. The cycles ended sooner only where they repeated exactly, or were very slow to integrate. Any others are marked as still changing if their deposit varied by over 5% plus 0.005 atoms a nm² in the last 30, unless they swing. A swing's mean can depend on the time steps. Bare foreign adatoms that are under 1e-20 a site name no solid, unless the face also holds islands of them, or bare carbon chains.", "crowding": "A fragment's binding weakens as in DFT's layers of it, or of one with the same two or more atoms other than H, and steeply beyond the densest, which a small cell can make too sharp for a large ligand. Any other, and NH3, is raised by the layer's spreading pressure times its van der Waals footprint, and if it's volatile by at most its binding. Any attraction in DFT's layers is left out, unless single atoms gather into islands. A gas with a calculated vapour pressure counts as volatile above 1e-4 Pa, a sharp switch that can itself start or stop the growth. Only this cycle's own layers lend their curves, so another cycle on this face may crowd the same fragment differently. A molecule that may lie on top of the layer takes almost no room, so one that evaporates slowly can pile up past a layer. A metal complex's saddle is raised as its reactants are, and any other by the mean of its two sides. There are no hydrogen bonds between unlike species, so NH3 and H2O are hindered too much. In 5678 of our rev-vdW-DF2 calculations of a fragment or a saddle in a layer of another, made after this rule was chosen, the mean rise was 0.52 eV, and 0.80 eV by this rule, whose mean error was 0.50 eV (77% of the rises' mean size). 40% of those layers were of O, CO, Cl or F, and 75% on pure metals. A full layer can jam, since a step's products need their whole size in it, which can give a false lack of growth. Growth can be very sensitive to those sizes: making one residue 7% smaller cut one cycle's a hundredfold, and giving fragments that differ only in H their own sizes, in place of one, moved some onsets by over 200 K, in several functionals alike. The model also assumes that H crowds only H, that bare metal atoms crowd only each other, that a co-reactant's own O, N, halogen, Si, B, Al or Zn species crowd only each other (but for O beside a halide or oxide precursor), and that all the rest crowd each other. In DFT's layers those groups do crowd each other. The assumption stands in for a real layer's defects and for reactions on top of it, so the groups' amounts can add up to more than a real face holds. One further run has a single group. Where a layer was calculated in two cells, and its lone fragment binds more strongly in the wider one than in the narrower, that gain is left out, as is any smaller repulsion."}, "checks_against_measurements": ["This model missed our pass mark against published processes (70% of each outcome right, and temperatures within 50 K, better than guessing their median and 75% in order). So did an earlier version, whose cases guided its changes. It ran at its own doses, on flat faces, and is fitted to no case, but wasn't built blind to any. Growth counted, self-limited or not, at any temperature that the paper tried, unless one foreign solid stayed favoured. The figures are rev-vdW-DF2's. Its new cases are too few for a pass. Of 6 processes that grew the metal, it grew it in 3, but all of those are just old cases with one more dose. In 6 that grew an oxide or a nitride, it grew no metal, but nothing else either. For 7 precursors, its temperatures of decomposition were a mean 219 K from the published ones (42% of the absolute temperature; +162 K with its sign), or 120 K (23%; +40 K) if their carbon can become graphite, against 85 K for guessing their median. Many of the published ones are only upper bounds, and one is disputed. On the old cases, which are no test of the changes, it grew the metal in 19 of the 24 that did (RPBE in 4, and rev-vdW-DF2 in 2 if every adsorbate crowds every other), and wrongly in 3 of the 11 that didn't. It was off by 78 K (16%; +58 K) in 18 lowest reported temperatures of growth, against 47 K for guessing, and by 267 K (50%; +255 K) in 8 of decomposition, or 126 K (24%; +37 K) with graphite, against 86 K. Temperatures outside 50 to 650 °C count as those ends, and without graphite 9 of the 15 precursors didn't decompose below 650 °C. Most of the processes that grew the metal burn the ligands of Ru, Rh or Ir, and none confirms the model's growth from a chloride, or of a silicide or an aluminide.", "The model also missed our pass mark on published processes for Co, Cu, Ni, Pt, W and four nitrides, with no silicide or aluminide among them. They were listed beforehand, but the model was then changed after runs on closely related cycles, and a few weren't calculated. In rev-vdW-DF2 it grew the metal in 13 of 15 that did (7 if every adsorbate crowds every other, and 4 in RPBE), though two of those were only a Cu precursor's own decomposition. The count stayed at 13 until more of nitrogen's steps were added, which made it 14, but that came after these results had been seen, so the gain is no test. It grew the metal in just 2 of 12 more that had been set aside as poorer tests. It grew a conducting nitride in 2 of 10 that did, and only from 450 °C. Of 28 that gave an oxide, another nitride or nothing, it wrongly grew the conductor in 11 (4 with that crowding), and nothing in 14. With O₂ or O₃ as the only co-reactant, all 12 processes of Co, Cu, Ni and W really gave oxides, but it gave the metal in 7. It was off by a mean 122 K (23% of the absolute temperature; +89 K with its sign) in 11 lowest reported temperatures of growth, most of all on the nitrides, against 79 K for guessing their median. In 11 temperatures of decomposition, many only bounds and none on Cu or Ni, it was off by 264 K (51%; +264 K), or 135 K (26%; +84 K) with graphite, against 66 K. Those figures count as 650 °C the 2 that didn't grow below that, and the 7 that didn't decompose (1 with graphite).", "Against the tabulated enthalpies of 26 whole reactions of 12 precursors (halides, carbonyls and RuO₄), for each molecule of precursor, the mean absolute error was 1.57 eV (47% of the mean size) in rev-vdW-DF2, 1.59 (47%) in r²SCAN+rVV10, 1.94 (57%) in optB88-vdW and 1.76 (52%) in RPBE. Every one was too far uphill in every method, so the methods' spread doesn't show this error. VASP repeated three of them in all but RPBE, and was a further 0.05 to 0.36 eV uphill (2% to 13% of the error). In rev-vdW-DF2, 93 differences between them of over 0.3 eV (5.1 on average) were 15% off, and 95% had the right sign. So rev-vdW-DF2 missed our pass mark (0.5 eV and 15%). For 3 that burn two precursors' ligands, the mean absolute error was 5.53 eV (8.9% of the mean size) in rev-vdW-DF2, 4.46 (7.1%) in r²SCAN+rVV10, 5.67 (9.1%) in optB88-vdW and 4.88 (7.8%) in RPBE. So rev-vdW-DF2 missed our pass mark (the same).", "Against 15 barriers of small molecules on Ru, Rh, Ir and NiAl, derived from measurements (three are those of functionals that match molecular beams, one of them RPBE), the mean absolute error was 0.41 eV (46% of the mean size) in rev-vdW-DF2, 0.50 (55%) in r²SCAN+rVV10, 0.35 (39%) in optB88-vdW and 0.16 (18%) in RPBE. On average rev-vdW-DF2 put the 7 from the gas 0.56 eV (77%) too low, the 5 splittings on the surface 0.29 eV (31%) too low and the 3 recombinations 0.28 eV (22%) too high. In rev-vdW-DF2, 29 differences between them of over 0.2 eV (0.87 on average) were 58% off, and 86% had the right sign. So rev-vdW-DF2 missed our pass mark (0.2 eV and 25%, with differences under 50% off and 85% right in sign). RPBE met it. Trends between faces are barely tested. No measured case had a halogen, a precursor or a large ligand, or was on Mo or a silicide.", "Against 9 binding energies of H, O and small molecules on Ru, Rh and Ir, derived from measurements, the mean absolute error was 0.33 eV (29% of the mean size) in rev-vdW-DF2, 0.49 (43%) in r²SCAN+rVV10, 0.33 (29%) in optB88-vdW and 0.29 (25%) in RPBE. In rev-vdW-DF2, all of them were too strong. RPBE's error is mostly that of NH₃ and two alkanes, which it binds too weakly or not at all. In rev-vdW-DF2, 7 differences between them of over 0.2 eV (0.61 on average) were 25% off, and 100% had the right sign. So rev-vdW-DF2 missed our pass mark (0.2 eV and 25%, with differences under 50% off and 85% right in sign). Trends between faces are barely tested. No measured case had a halogen, a precursor or a large ligand, or was on Mo or a compound."], "this_network": {"fragments": 34, "steps": {"with a saddle": 44, "dropped, since a fragment of theirs falls apart by itself": 2}, "layers": 8}, "how_steps_are_given": "Each functional's list is the reaction energy and the barrier (electronic, in eV), and log10 of the rate constant per second at 200, 300 and 400 °C. All are for the bare face, and count from reactants that lie apart, so crowding changes them. A rate is the constant times each reactant's coverage, and a landing's is for one site at its dose's pressure. The bonds and the prefactor are rev-vdW-DF2's, and the prefactor goes with the electronic barrier at 300 °C. The lists of fastest steps rank only scissions, chosen transfers and desorption, and not additions or most other reverse steps, which may be faster.", "cycle": {"simulation": "rev-vdW-DF2's at 200 °C", "outcome": "self-limited growth", "its last cycle's balance for each Ni atom, to two figures, without traces but with side reactions, which an endless supply of gas can make huge": "Ni(CH2CHCH2)2(g) + 29000 HI(g) → Ni(s) + 0.65 C2H4(g) + 0.42 C2H2(g) + 14000 H2(g) + 14000 I2(g) + 3.8 CH4(g)", "doubt": "For its gases to leave at 200 °C, the model's crowding has to weaken their binding: I2's by at least 2.5 eV and C2H2's by at least 1.1 eV. On a real face they may stay, or react in another way.", "route": "One closed route along that cycle's net flows, for one unit of Ni. Others run beside it, so its net reaction needn't be the balance. On balance this route takes up no HI.", "net": {"reaction": "Ni(CH2CHCH2)2(g) + 7 H2(g) → Ni(s) + 6 CH4(g)", "electronic energy, and free energy at 200, 300 and 400 °C with each gas at 1 bar, in eV": {"rev-vdW-DF2": [-7.31, -5.28, -5.08, -4.85], "r²SCAN+rVV10": [-8.07, -6.04, -5.84, -5.61], "optB88-vdW": [-7.27, -5.24, -5.04, -4.81], "RPBE": [-7.76, -5.73, -5.53, -5.3]}, "agreement": "The functionals agree on the sign at 300 °C, where they differ by up to 0.80 eV, or 15% of its mean size.", "by_other_methods": {"about": "Enthalpy at 298 K, partly from measurement. The gases and the solid's free atoms are in each method, in Gaussians, with rev-vdW-DF2's vibrations. The atoms condense by their elements' measured enthalpies of sublimation (CRC Handbook, 2000), and a compound forms from its elements in rev-vdW-DF2. It has no spin–orbit coupling, whose lowering of a heavy atom would put deposition further downhill. No rate or simulation uses it. Against the tabulated enthalpies of 12 reductions of gaseous halides and oxides by H₂, the mean absolute error was 0.46 eV (20% of the mean size) in ωB97M-V, 0.55 (23%) in ωB97M(2) and 0.35 (15%) in CCSD(T). So ωB97M-V missed our pass mark (0.5 eV and 15%). On the 26 reactions by which the slabs' methods were checked, the mean absolute error was 0.72 eV (21% of the mean size) in ωB97M-V, 0.85 (25%) in ωB97M(2) and 0.32 (9.4%) in CCSD(T). On the 3 that burn ligands, the mean absolute error was 1.68 eV (2.7% of the mean size) in ωB97M-V, 1.68 (2.7%) in ωB97M(2) and 0.32 (2.1%) in CCSD(T) (on the 1 that gave a value). No scored case had Rh or Ir. The double hybrid ωB97M(2) can break down on Ni and Co complexes: it gives 4.0 eV for Ni(CO)4 → Ni + 4 CO, over twice CCSD(T)'s 1.9. No scored case had Co.", "enthalpy_at_25_°C_eV": {"CCSD(T)": -6.49, "ωB97M-V": -7.55, "ωB97M(2)": -5.78}}}, "doses": [{"dose": "Ni(CH2CHCH2)2", "sum": "Ni(CH2CHCH2)2(g) → Ni(s) + 7/2 H2(g) + 3 CHC*", "steps": [{"step": "Ni(CH2CHCH2)2(g) → Ni(CH2CHCH2)2*", "rev-vdW-DF2": [-2.07, 0.0, 3.8, 3.8, 3.8], "r²SCAN+rVV10": [-2.34, 0.0, 3.8, 3.8, 3.8], "optB88-vdW": [-1.94, 0.0, 3.8, 3.8, 3.8], "RPBE": [-0.03, 0.0, -0.3, -0.4, -0.4]}, {"step": "Ni(CH2CHCH2)2* → Ni(CH2CHCH2)* + CH2CHCH2*", "note": "Its top is the highest of several saddles.", "rev-vdW-DF2": [-0.16, 0.36, 9.3, 10.0, 10.5], "r²SCAN+rVV10": [-0.11, 0.38, 9.1, 9.8, 10.3], "optB88-vdW": [-0.21, 0.27, 10.2, 10.7, 11.1], "RPBE": [-0.51, 0.33, 9.6, 10.3, 10.7], "bonds_at_the_saddle": "Ni–C 3.30 Å", "log10_prefactor": 13.1}, {"step": "Ni(CH2CHCH2)* → Ni* + CH2CHCH2*", "rev-vdW-DF2": [0.11, 0.42, 7.8, 8.5, 9.0], "r²SCAN+rVV10": [-0.05, 0.32, 8.9, 9.4, 9.8], "optB88-vdW": [0.26, 0.46, 7.4, 8.1, 8.7], "RPBE": [0.72, 0.9, 2.7, 4.3, 5.4], "bonds_at_the_saddle": "Ni–C 2.65 Å", "log10_prefactor": 12.2}, {"step": "CH2CHCH2* → CH2CHCH* + H*", "times": "2", "rev-vdW-DF2": [0.0, 0.55, 8.3, 9.1, 9.7], "r²SCAN+rVV10": [0.01, 0.59, 7.9, 8.8, 9.4], "optB88-vdW": [0.04, 0.6, 7.8, 8.7, 9.4], "RPBE": [0.07, 0.62, 7.5, 8.5, 9.2], "bonds_at_the_saddle": "C–H 1.75 Å", "log10_prefactor": 14.0}, {"step": "CH2CHCH* → CHCHCH* + H*", "times": "2", "rev-vdW-DF2": [-0.13, 0.45, 9.5, 10.1, 10.6], "r²SCAN+rVV10": [-0.06, 0.5, 8.9, 9.7, 10.3], "optB88-vdW": [-0.11, 0.49, 9.0, 9.8, 10.3], "RPBE": [-0.05, 0.51, 8.8, 9.6, 10.2], "bonds_at_the_saddle": "C–H 1.70 Å", "log10_prefactor": 14.1}, {"step": "CHCHCH* → C2H2* + CH*", "times": "2", "rev-vdW-DF2": [-0.28, 0.75, 5.2, 6.6, 7.6], "r²SCAN+rVV10": [-0.17, 0.81, 4.7, 6.1, 7.1], "optB88-vdW": [-0.23, 0.83, 4.5, 6.0, 7.0], "RPBE": [-0.25, 0.81, 4.7, 6.1, 7.2], "bonds_at_the_saddle": "C–C 1.98 Å", "log10_prefactor": 13.2}, {"step": "2 CH* → C2H2*", "rev-vdW-DF2": [-0.32, 0.75, 5.0, 6.5, 7.4], "r²SCAN+rVV10": [-0.52, 0.66, 6.0, 7.3, 8.1], "optB88-vdW": [-0.28, 0.78, 4.6, 6.1, 7.2], "RPBE": [-0.31, 0.78, 4.7, 6.2, 7.2], "bonds_at_the_saddle": "C–C 1.90 Å", "log10_prefactor": 13.0}, {"step": "C2H2* → CHC* + H*", "times": "3", "rev-vdW-DF2": [0.31, 1.13, 2.9, 4.8, 6.1], "r²SCAN+rVV10": [0.29, 1.13, 2.9, 4.8, 6.2], "optB88-vdW": [0.34, 1.17, 2.4, 4.4, 5.8], "RPBE": [0.39, 1.24, 1.7, 3.9, 5.3], "bonds_at_the_saddle": "C–H 1.77 Å", "log10_prefactor": 14.7}, {"step": "2 H* → H2*, with no saddle by assumption", "times": "7/2", "note": "Many starts of H2* fell apart as they relaxed on the learned potential PET-MAD, so the simulation lets it split and rejoin with no saddle, beside any path that has one. DFT didn't test that.", "reaction_energy_eV": {"rev-vdW-DF2": 0.82, "r²SCAN+rVV10": 0.85, "optB88-vdW": 0.79, "RPBE": 0.76}}, {"step": "H2* → H2(g)", "times": "7/2", "rev-vdW-DF2": [0.26, 0.26, 11.8, 12.2, 12.4], "r²SCAN+rVV10": [0.35, 0.35, 10.9, 11.4, 11.7], "optB88-vdW": [0.2, 0.2, 12.5, 12.7, 12.9], "RPBE": [0.0, 0.0, 13.0, 13.1, 13.1], "log10_prefactor": 14.4}, {"step": "Ni* → Ni(s)", "reaction_energy_eV": {"rev-vdW-DF2": -1.17, "r²SCAN+rVV10": -1.26, "optB88-vdW": -1.11, "RPBE": -1.05}}]}, {"dose": "H2", "sum": "21/2 H2(g) + 3 CHC* → 6 CH4(g)", "steps": [{"step": "H2(g) → H2*", "times": "21/2", "rev-vdW-DF2": [-0.26, 0.0, 5.8, 5.7, 5.7], "r²SCAN+rVV10": [-0.35, 0.0, 5.8, 5.7, 5.7], "optB88-vdW": [-0.2, 0.0, 5.8, 5.7, 5.7], "RPBE": [0.0, 0.0, 4.2, 4.4, 4.5]}, {"step": "H2* → 2 H*, with no saddle by assumption", "times": "21/2", "note": "Many starts of H2* fell apart as they relaxed on the learned potential PET-MAD, so the simulation lets it split and rejoin with no saddle, beside any path that has one. DFT didn't test that.", "reaction_energy_eV": {"rev-vdW-DF2": -0.82, "r²SCAN+rVV10": -0.85, "optB88-vdW": -0.79, "RPBE": -0.76}}, {"step": "CHC* + H* → C2H2*", "times": "3", "rev-vdW-DF2": [-0.31, 0.82, 5.1, 6.6, 7.7], "r²SCAN+rVV10": [-0.29, 0.84, 4.9, 6.5, 7.6], "optB88-vdW": [-0.34, 0.83, 4.9, 6.5, 7.6], "RPBE": [-0.39, 0.85, 4.8, 6.3, 7.5], "bonds_at_the_saddle": "C–H 1.77 Å", "log10_prefactor": 13.8}, {"step": "C2H2* → 2 CH*", "times": "3", "rev-vdW-DF2": [0.32, 1.07, 2.0, 4.0, 5.3], "r²SCAN+rVV10": [0.52, 1.18, 0.8, 2.9, 4.4], "optB88-vdW": [0.28, 1.07, 2.0, 4.0, 5.3], "RPBE": [0.31, 1.09, 1.8, 3.8, 5.2], "bonds_at_the_saddle": "C–C 1.90 Å", "log10_prefactor": 13.3}, {"step": "CH* + H* → CH2*", "times": "6", "rev-vdW-DF2": [0.38, 0.66, 6.4, 7.7, 8.6], "r²SCAN+rVV10": [0.29, 0.65, 6.6, 7.9, 8.7], "optB88-vdW": [0.36, 0.67, 6.3, 7.6, 8.5], "RPBE": [0.33, 0.65, 6.6, 7.9, 8.7], "bonds_at_the_saddle": "C–H 1.67 Å", "log10_prefactor": 13.6}, {"step": "CH2* + H* → CH3*", "times": "6", "rev-vdW-DF2": [-0.02, 0.63, 6.8, 8.0, 8.9], "r²SCAN+rVV10": [-0.12, 0.62, 6.9, 8.1, 8.9], "optB88-vdW": [-0.07, 0.63, 6.8, 8.0, 8.9], "RPBE": [-0.12, 0.61, 7.0, 8.2, 9.0], "bonds_at_the_saddle": "C–H 1.74 Å", "log10_prefactor": 13.5}, {"step": "CH3* + H* → CH4*", "times": "6", "rev-vdW-DF2": [0.14, 0.92, 4.3, 6.1, 7.4], "r²SCAN+rVV10": [0.25, 1.09, 2.4, 4.6, 6.1], "optB88-vdW": [-0.02, 0.85, 5.0, 6.7, 7.9], "RPBE": [-0.42, 0.72, 6.4, 7.8, 8.9], "bonds_at_the_saddle": "C–H 1.56 Å", "log10_prefactor": 14.1}, {"step": "CH4* → CH4(g)", "times": "6", "rev-vdW-DF2": [0.13, 0.13, 11.5, 11.5, 11.5], "r²SCAN+rVV10": [0.16, 0.16, 11.1, 11.2, 11.3], "optB88-vdW": [0.17, 0.17, 11.0, 11.1, 11.2], "RPBE": [-0.08, 0.0, 13.0, 13.1, 13.0], "log10_prefactor": 12.7}]}]}, "competing_reactions": {"fastest_steps_of_each_reactant_and_ligand": {"Ni(CH2CHCH2)2*": [{"step": "Ni(CH2CHCH2)2* → Ni(CH2CHCH2)* + CH2CHCH2*", "values": "as above"}, {"step": "Ni(CH2CHCH2)2* → Ni(CH2CHCH2)(CH2CHCH)* + H*", "rev-vdW-DF2": [-0.48, 0.53, 8.9, 9.7, 10.3], "r²SCAN+rVV10": [-0.52, 0.54, 8.9, 9.7, 10.3], "optB88-vdW": [-0.47, 0.57, 8.6, 9.4, 10.0], "RPBE": [-0.61, 0.6, 8.2, 9.2, 9.8], "bonds_at_the_saddle": "C–H 1.74 Å", "log10_prefactor": 14.4}, {"step": "Ni(CH2CHCH2)2* + H* → Ni(CH2CHCH2)* + CH3CHCH2*", "note": "Its top is the highest of several saddles.", "rev-vdW-DF2": [0.09, 1.1, 1.6, 3.6, 5.1], "r²SCAN+rVV10": [0.2, 1.1, 1.6, 3.7, 5.2], "optB88-vdW": [-0.09, 1.1, 1.6, 3.7, 5.2], "RPBE": [-0.59, 1.1, 1.6, 3.7, 5.2], "bonds_at_the_saddle": "Ni–C 2.07 Å, C–H 1.51 Å", "log10_prefactor": 13.4}, {"step": "Ni(CH2CHCH2)2* → Ni(CH2CHCH2)2(g)", "rev-vdW-DF2": [2.07, 2.07, -4.6, -0.7, 2.0], "r²SCAN+rVV10": [2.34, 2.34, -7.5, -3.1, 0.0], "optB88-vdW": [1.94, 1.94, -3.2, 0.5, 3.0], "RPBE": [0.03, 0.03, 13.0, 13.1, 13.1], "log10_prefactor": 17.6}], "HI*": [{"step": "HI* → H* + I*, with no saddle by assumption", "note": "Many starts of HI* fell apart as they relaxed on the learned potential PET-MAD, so the simulation lets it split and rejoin with no saddle, beside any path that has one. DFT didn't test that.", "reaction_energy_eV": {"rev-vdW-DF2": -1.99, "r²SCAN+rVV10": -2.26, "optB88-vdW": -1.96, "RPBE": -1.89}}, {"step": "HI* → HI(g)", "rev-vdW-DF2": [0.61, 0.61, 8.7, 9.7, 10.4], "r²SCAN+rVV10": [0.66, 0.66, 8.1, 9.2, 10.0], "optB88-vdW": [0.59, 0.59, 8.9, 9.8, 10.5], "RPBE": [-0.05, 0.0, 13.0, 13.1, 13.1], "log10_prefactor": 15.0}], "H2*": [{"step": "H2* → 2 H*", "rev-vdW-DF2": [-0.82, 0.07, 13.0, 13.1, 13.1], "r²SCAN+rVV10": [-0.85, 0.07, 13.0, 13.1, 13.1], "optB88-vdW": [-0.79, 0.1, 12.8, 12.9, 12.9], "RPBE": [-0.76, 0.09, 12.9, 13.0, 13.0], "bonds_at_the_saddle": "H–H 1.13 Å", "log10_prefactor": 13.7}, {"step": "H2* → H2(g)", "values": "as above"}], "CH2CHCH2*": [{"step": "CH2CHCH2* → CH2CHCH* + H*", "values": "as above"}]}, "the_precursor_alone": {"about": "One dose and purge of the precursor on the clean face at 400 °C, in rev-vdW-DF2's simulation.", "gases_given_off_less_taken_up_per_nm2": {"C2H2(g)": 24, "H2(g)": 24, "Ni(CH2CHCH2)2(g)": -9.5}, "left_on_each_nm2": {"C2*": 4.7, "C*": 0.093}, "one_of_its_routes": "Ni(CH2CHCH2)2(g) → Ni(s) + 3 C2H2(g) + 2 H2(g)", "steps": [{"step": "Ni(CH2CHCH2)2(g) → Ni(CH2CHCH2)2*", "values": "as above"}, {"step": "Ni(CH2CHCH2)2* → Ni(CH2CHCH2)(CH2CHCH)* + H*", "values": "as above"}, {"step": "Ni(CH2CHCH2)(CH2CHCH)* → Ni(CH2CHCH2)* + CH2CHCH*", "rev-vdW-DF2": [0.31, 0.48, 7.5, 8.3, 8.9], "r²SCAN+rVV10": [0.43, 0.43, 8.3, 8.9, 9.4], "optB88-vdW": [0.3, 0.52, 7.1, 7.9, 8.6], "RPBE": [0.16, 0.76, 4.6, 5.9, 6.8], "bonds_at_the_saddle": "Ni–C 3.12 Å", "log10_prefactor": 12.5}, {"step": "Ni(CH2CHCH2)* → Ni* + CH2CHCH2*", "values": "as above"}, {"step": "CH2CHCH2* → CH2CHCH* + H*", "values": "as above"}, {"step": "CH2CHCH* → CHCHCH* + H*", "times": "2", "values": "as above"}, {"step": "CHCHCH* → C2H2* + CH*", "times": "2", "values": "as above"}, {"step": "2 CH* → C2H2*", "values": "as above"}, {"step": "C2H2* → C2H2(g)", "times": "3", "rev-vdW-DF2": [2.83, 2.83, -12.8, -7.6, -4.0], "r²SCAN+rVV10": [2.99, 2.99, -14.6, -9.1, -5.3], "optB88-vdW": [2.65, 2.65, -10.9, -6.1, -2.7], "RPBE": [1.99, 1.99, -3.9, -0.3, 2.2], "log10_prefactor": 17.2}, {"step": "2 H* → H2*, with no saddle by assumption", "times": "2", "values": "as above"}, {"step": "H2* → H2(g)", "times": "2", "values": "as above"}, {"step": "Ni* → Ni(s)", "values": "as above"}]}, "by_thermodynamics": {"about": "Each reactant's most favourable overall reaction by itself or with the film, whatever its rate, among the calculated solids and this network's gases, by rev-vdW-DF2's free energy at 300 °C.", "Ni(CH2CHCH2)2": {"reaction": "Ni(CH2CHCH2)2(g) → Ni(s) + 7/2 C(s) + 5/2 CH4(g)", "electronic energy, and free energy at 200, 300 and 400 °C with each gas at 1 bar, in eV": {"rev-vdW-DF2": [-3.86, -4.63, -4.77, -4.91], "r²SCAN+rVV10": [-4.01, -4.77, -4.92, -5.06], "optB88-vdW": [-3.89, -4.66, -4.8, -4.94], "RPBE": [-3.27, -4.04, -4.18, -4.32]}, "agreement": "The functionals agree on the sign at 300 °C, where they differ by up to 0.74 eV, or 16% of its mean size."}, "HI": {"reaction": "1/2 Ni(s) + HI(g) → 1/2 NiI2(s) + 1/2 H2(g)", "electronic energy, and free energy at 200, 300 and 400 °C with each gas at 1 bar, in eV": {"rev-vdW-DF2": [-0.57, -0.11, -0.03, 0.06], "r²SCAN+rVV10": [-0.88, -0.43, -0.34, -0.26], "optB88-vdW": [-0.7, -0.25, -0.16, -0.08], "RPBE": [-0.14, 0.31, 0.4, 0.48]}, "agreement": "The functionals disagree on the sign at 300 °C, where they differ by up to 0.74 eV, or 318% of its mean size."}, "H2": "none"}, "decomposition_in_the_gas": {"method": "Single points in Gaussian bases in our DFT code, on PBE0-D3(BJ) structures, for the single steps that a search with the learned potential OrbMol-v2 found likeliest. Saddles have transition-state theory's rates, and bonds that break without one a ceiling, from rejoining at every collision. The rates are for 10 Pa of the vapour in 100 Pa of N2, and are forward ones alone, so less is lost where the products rejoin. Surfaces, chains and routes of several steps aren't counted, and can be far faster. Against 5 measured rates of silanes' and aluminium alkyls' eliminations at high pressure, the rates were off by a mean factor of 18.1 in ωB97M-V, 19.8 in PBE0-D3(BJ) and 86.0 in r²SCAN-D4. As free-energy barriers, in ωB97M-V, 8 differences between them of over 0.2 eV (0.68 on average) were 29% off, and 100% had the right sign. So ωB97M-V missed our pass mark (tenfold, with differences under 50% off and 85% right in sign). No transition metal's rate was checked, nor the slowing at low pressure. These rates aren't in the simulation.", "Ni(CH2CHCH2)2": {"fastest_at_400_°C": "Ni(CH2CHCH2)2 → Ni + CH2CHCH2CH2CHCH2", "doubts": ["Some of these results are doubtful; see the notes after them."], "log10 of a ceiling on the calculated channels' forward rate per second at 200, 300 and 400 °C": {"ωB97M-V": [-9.1, -4.5, -1.2], "PBE0-D3(BJ)": [-11.0, -6.0, -2.5], "r²SCAN-D4": [-18.6, -11.8, -7.0], "ωB97M(2)": [-25.7, -17.7, -12.1], "CCSD(T)": [-18.4, -12.1, -7.7]}, "notes_on_the_results": {"doubts": ["The fastest channel, Ni(CH2CHCH2)2 → Ni + CH2CHCH2CH2CHCH2, needs a change of spin, so its real rate may be lower by many powers of ten.", "ωB97M-V's energy of Ni(CH2CHCH2)2 → Ni + CH2CHCH2CH2CHCH2 is 84 kJ/mol below CCSD(T)'s 334 (both electronic), so the main value is unsure.", "The energy of Ni(CH2CHCH2)2 → Ni + CH2CHCH2CH2CHCH2 by ωB97M(2) lies 66 kJ/mol outside the other functionals' 250 to 357 (all electronic). Either side may be wrong."]}}, "HI": {"fastest_at_400_°C": "HI → H + I", "log10 of a ceiling on the calculated channels' forward rate per second at 200, 300 and 400 °C": {"ωB97M-V": [-24.1, -18.8, -15.0], "PBE0-D3(BJ)": [-24.3, -18.9, -15.1], "r²SCAN-D4": [-24.6, -19.2, -15.3], "ωB97M(2)": [-24.9, -19.4, -15.6], "CCSD(T)": [-25.1, -19.6, -15.7]}}, "H2": {"fastest_at_400_°C": "H2 → 2 H", "log10 of a ceiling on the calculated channels' forward rate per second at 200, 300 and 400 °C": {"ωB97M-V": [-39.8, -31.6, -25.8], "PBE0-D3(BJ)": [-38.0, -30.1, -24.5], "r²SCAN-D4": [-39.4, -31.3, -25.6], "ωB97M(2)": [-39.8, -31.6, -25.8], "CCSD(T)": [-40.2, -31.9, -26.1]}}}}, "simulated_growth": {"about": "Simulated every 25 °C. Growth is the metal's atoms a nm² in the last cycle, and counts from 0.15. It's unlimited, as in chemical vapour deposition, if it's over 30 or if a dose of the precursor by itself still deposits over a quarter as much after 200 to 1,900 s of it, on the shared steps, which lack any traps or routes that this cycle's add. That deposit may then still be changing, by tenfold or more. What one reactant deposits otherwise is named at about that share, and etching is a net loss of the metal. Such rates assume an endless supply of gas. Self-limited growth needn't be saturated, since the cycle may clear the residues that stop a reactant by itself. A window is where growth is self-limited, the metal's share of the deposit is within 9 at.% of the film's, the precursor doesn't go on depositing with its residues, and no foreign solid is named. One is named only if it's favoured at the end of every dose (in unlimited growth, of the precursor's), among the elements and the incomplete set of compounds, nearly all binary, that were calculated. The face also has to hold over one atom a nm² of each of its foreign elements, even if only in whole ligands, so a solid may be favoured within a window too. Of several, the one that gains most for each of its atoms is named, though another may be more stable. Wherever growth passed those tests as self-limited, up to five cycles were also run with the precursor's dose 100 times as long, and likewise with that of any co-reactant with Al or Zn. The precursor's part of a deposit is its metal, and that co-reactant's is all the rest. Unless that part was then under 4.5 atoms a nm², or under 7.5 times the usual growth, whole runs followed with the dose 10 and 100 times as long, and one that swings gives its mean. A rise from one length to the next is steep if each usual dose's length adds over 0.15 atoms a nm², and over a quarter of the usual growth. Growth doesn't count as self-limited where that part passes 45 atoms a nm² (80 for the precursor on a metal, with a co-reactant of Si or B, or with one of Al or Zn where the precursor alone deposits under 0.15) with or after a steep rise, even if it then levels off. Where the hundredfold dose gave under 45, but over 13.5 and over 22.5 times the usual growth, a dose 1,000 times as long was run too, which counts only if its own rise is steep. All those runs start from the clean face, which a longer dose can poison sooner, so a rise can be missed. The amounts are given up to 400 °C, and not for the further runs. All four functionals put every checked deposition from a halide, a carbonyl or RuO4 too far uphill, by about half of its enthalpy's mean size, so a lack of growth, or etching, may be false even where they agree.", "doubt": "The precursor's carbon has no sink in the model's main runs, so any that stays shuts the face, and limits the growth by assumption. A lack of deposition by the precursor alone, or a window's upper end, is therefore no sign that it's stable. In the other limit, if its carbon can also become graphite with no barrier, which may be too easy, the precursor alone first goes on depositing at 150 °C in rev-vdW-DF2. Only bare C atoms and chains become graphite, so any other fragments can jam the face, and delay that by over 100 K. Up to 400 °C the film is etched as NiI2 in only some functionals (175 to 400 °C in RPBE), so that may be their error. At 175 °C that gas's vapour pressure is about 1e-7 Pa in rev-vdW-DF2, 1e-11 Pa in r²SCAN+rVV10, 1e-8 Pa in optB88-vdW and 1e8 Pa in RPBE. Whether rev-vdW-DF2 has a window rests on which adsorbates are assumed to crowd each other.", "rev-vdW-DF2": {"outcomes": {"50 to 100 °C": "no growth of Ni, with solid C favoured", "125 °C": "self-limited growth, with solid C favoured", "150 to 225 °C": "self-limited growth", "250 °C": "growth; the deposit rises steeply with a longer dose of Ni(CH2CHCH2)2, to several layers", "275 to 400 °C": "unlimited growth, with solid C favoured", "425 to 475 °C": "unlimited growth, with solid C favoured; the precursor by itself deposits more if its residues can form Ni3C (which is unstable to its elements at 300 °C, and so stands for an impure film)", "500 to 650 °C": "etching"}, "°C": [100, 150, 200, 250, 300, 350, 400], "Ni in a cycle": [0.13, 1.8, 1.9, 2.4, 3.5, 5.3, 6.8], "Ni from the precursor alone, with no sink for its carbon": [0, 0.011, 0.11, 0.49, 1.3, 3.2, 7.0], "Ni from the precursor alone, if its residues can form solids, and its carbon graphite, with no barrier": [0, 0.76, 9.8, 160, 1800, 14000, 76000], "atoms a nm² in a cycle with longer doses of Ni(CH2CHCH2)2": {"200 °C": {"times as long": [1, 10, 100], "Ni": [1.9, 3.0, 14]}, "225 °C": {"times as long": [1, 10, 100], "Ni": [2.0, 5.0, 35]}, "250 °C": {"times as long": [1, 10, 100], "Ni": [2.4, 8.3, 67]}}, "C left in broken ligands by its first dose": [10, 11, 9.6, 9.5, 9.5, 9.5, 9.5], "at_100_°C_where_the_cycles_give_no_growth": {"left_on_each_nm2": {"I*": 5.5, "C2H2*": 4.3, "CHC*": 0.34, "H*": 0.28}, "most_limiting_step": "C2H2* → 2 CH*, in the dose and purge of H2. Its barrier on the bare face is 1.07 eV. Made ten times faster both ways, it raises the growth a few cycles later from 0.13 to 0.23, the most of 22 tried that pile up no residue. Over the last 20 of 200 more cycles the mean growth is 0.23 with that haste, and 0.13 without."}}, "r²SCAN+rVV10": {"outcomes": {"50 °C": "no growth of Ni, with solid NiI2 favoured", "75 °C": "no growth of Ni", "100 to 150 °C": "self-limited growth, with solid C favoured", "175 to 300 °C": "self-limited growth", "325 °C": "growth; the deposit rises steeply with a longer dose of Ni(CH2CHCH2)2, to several layers", "350 to 400 °C": "unlimited growth, with solid C favoured", "425 to 650 °C": "etching"}, "°C": [100, 150, 200, 250, 300, 350, 400], "Ni in a cycle": [0.16, 1.6, 1.8, 1.8, 2.4, 3.2, 0.75], "Ni from the precursor alone, with no sink for its carbon": [0, 0, 0.0081, 0.043, 0.26, 1.2, 2.2], "Ni from the precursor alone, if its residues can form solids, and its carbon graphite, with no barrier": [0, 0.62, 8.5, 140, 1700, 13000, 74000], "atoms a nm² in a cycle with longer doses of Ni(CH2CHCH2)2": {"275 °C": {"times as long": [1, 10, 100], "Ni": [2.0, 4.1, 25]}, "300 °C": {"times as long": [1, 10, 100], "Ni": [2.4, 7.3, 57]}, "325 °C": {"times as long": [1, 10, 100], "Ni": [2.9, 12, 110]}}, "C left in broken ligands by its first dose": [10, 11, 9.7, 9.5, 9.5, 9.5, 9.5], "at_75_°C_where_the_cycles_give_no_growth": {"left_on_each_nm2": {"H*": 12, "I*": 5.9, "C2H2*": 4.7, "CH3C*": 0.14}, "most_limiting_step": "C2H5* + H* → C2H6*, in the dose and purge of H2. Its barrier on the bare face is 0.83 eV. Made ten times faster both ways, it raises the growth a few cycles later from 0.079 to 0.28, the most of 25 tried that pile up no residue. Over the last 20 of 200 more cycles the mean growth is 0.28 with that haste, and 0.079 without."}}, "optB88-vdW": {"outcomes": {"50 to 125 °C": "no growth of Ni, with solid C favoured", "150 to 200 °C": "self-limited growth", "225 °C": "growth; the deposit rises steeply with a longer dose of Ni(CH2CHCH2)2, to several layers", "250 to 475 °C": "unlimited growth, with solid C favoured", "500 to 650 °C": "etching"}, "°C": [100, 150, 200, 250, 300, 350, 400], "Ni in a cycle": [0, 2.1, 2.4, 4.5, 18, 48, 65], "Ni from the precursor alone, with no sink for its carbon": [0, 0.051, 0.25, 2.0, 14, 46, 75], "Ni from the precursor alone, if its residues can form solids, and its carbon graphite, with no barrier": [0.0069, 0.29, 5.3, 67, 790, 6300, 36000], "atoms a nm² in a cycle with longer doses of Ni(CH2CHCH2)2": {"200 °C": {"times as long": [1, 10, 100], "Ni": [2.4, 5.4, 36]}, "225 °C": {"times as long": [1, 10, 100], "Ni": [3.0, 12, 99]}}, "still_changing_in_the_last_cycle": "50 °C", "earlier_cycles_that_did_grow_where_the_last_doesn't,_if_ten_or_more": {"50 °C": 44, "75 °C": 11}, "C left in broken ligands by its first dose": [13, 11, 9.5, 9.5, 9.5, 9.5, 9.5], "at_125_°C_where_the_cycles_give_no_growth": {"left_on_each_nm2": {"CH3C*": 6.5, "I*": 5.1, "C2H2*": 0.7, "CHC*": 0.34}, "most_limiting_step": "CH2CH* + H* → C2H4*, in the dose and purge of H2. Its barrier on the bare face is 0.58 eV. Made ten times faster both ways, it raises the growth a few cycles later from 0.027 to 1, the most of 23 tried that pile up no residue. Over the last 20 of 200 more cycles the mean growth is 1 with that haste, and 0.027 without."}}, "RPBE": {"outcomes": {"50 to 150 °C": "no growth of Ni", "175 to 650 °C": "etching"}, "°C": [100, 150, 200, 250, 300, 350, 400], "Ni in a cycle": [0, -0.033, -2.1, -47, -350, -1000, -2100], "Ni from the precursor alone, with no sink for its carbon": [0, 0, 0, 0, 0.0069, 0.012, 0.02], "Ni from the precursor alone, if its residues can form solids, and its carbon graphite, with no barrier": [0, 0, 0.0061, 0.011, 0.019, 0.031, 0.047], "C left in broken ligands by its first dose": [0.0079, 0.019, 0.036, 0.067, 0.11, 0.18, 0.27], "at_150_°C_where_the_cycles_give_no_growth": {"left_on_each_nm2": {"I*": 4.7}}}, "rev-vdW-DF2, if every adsorbate crowds every other": {"50 to 200 °C": "no growth of Ni", "225 to 375 °C": "unlimited growth", "400 to 600 °C": "unlimited growth, with solid C favoured", "625 to 650 °C": "etching"}, "rev-vdW-DF2, if a metal atom can join or leave the film with one halogen, as at a kink": {"50 to 100 °C": "no growth of Ni, with solid C favoured", "125 °C": "self-limited growth, with solid C favoured", "150 to 225 °C": "self-limited growth", "250 °C": "growth; the deposit rises steeply with a longer dose of Ni(CH2CHCH2)2, to several layers", "275 to 400 °C": "unlimited growth, with solid C favoured", "425 to 475 °C": "unlimited growth, with solid C favoured; the precursor by itself deposits more if its residues can form Ni3C (which is unstable to its elements at 300 °C, and so stands for an impure film)", "500 to 650 °C": "etching"}}, "one_simulated_cycle": {"about": "Cycle 3 of rev-vdW-DF2's simulation at 200 °C, on each nm². Only the largest amounts are given.", "doses": [{"dose": "Ni(CH2CHCH2)2", "gases_given_off_less_taken_up": {"H2(g)": 6.0, "Ni(CH2CHCH2)2(g)": -1.9, "C2H2(g)": 0.78, "CH3CHCH2(g)": 0.0097}, "left_after_its_purge": {"I*": 4.8, "CHC*": 4.1, "C2H2*": 0.44, "C2*": 0.22}}, {"dose": "HI", "gases_given_off_less_taken_up": {"HI(g)": -53000, "H2(g)": 27000, "I2(g)": 27000, "C2H4(g)": 0.11}, "left_after_its_purge": {"I*": 5.5, "CHC*": 4.0, "C2H2*": 0.37, "C2*": 0.23}}, {"dose": "H2", "gases_given_off_less_taken_up": {"H2(g)": -14, "CH4(g)": 7.0, "C2H4(g)": 1.1, "HI(g)": 0.7, "CH3CHCH2(g)": 0.034}, "left_after_its_purge": {"I*": 4.8}}]}, "simulated_window_up_to_400_°C": {"rev-vdW-DF2": "150 to 225 °C", "r²SCAN+rVV10": "175 to 300 °C", "optB88-vdW": "150 to 200 °C", "RPBE": "none", "agreement": "The functionals disagree on whether there is one.", "rev-vdW-DF2, if every adsorbate crowds every other": "none", "rev-vdW-DF2, if a metal atom can join or leave the film with one halogen, as at a kink": "150 to 225 °C", "what the precursor's own deposition leaves of each window if its carbon can also become graphite with no barrier": {"rev-vdW-DF2": "none", "r²SCAN+rVV10": "none", "optB88-vdW": "150 °C"}, "caveat": "Within rev-vdW-DF2's window, a long dose of the precursor by itself favours solid C. It might go on decomposing on that solid, which the model can't show, so a real window may end far lower.", "solids_within_a_cycle": "At 200 °C rev-vdW-DF2 favours solid C after Ni(CH2CHCH2)2, by 1.19 eV an atom; and C after HI, by 0.62 eV an atom. The model keeps such atoms on top, for another dose to remove, so a real film may be less pure, or that solid.", "self-limited growth, without the window's other conditions": {"rev-vdW-DF2": "125 to 225 °C", "r²SCAN+rVV10": "100 to 300 °C", "optB88-vdW": "150 to 200 °C", "RPBE": "none"}}}